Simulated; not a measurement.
{"step": "AlH3F* → AlH3* + F*", "face": "Al₃Ti(110)", "about": "Part of a network of reactions for the thermal atomic layer deposition of Al3Ti on itself. The slab was cut from the crystal at rev-vdW-DF2's lattice (a = 3.833, c = 8.610 Å), and is 8.1 Å thick, with its lowest 57% of atoms held and Al outermost. In rev-vdW-DF2 it had the lowest surface energy of 23 endings of 9 low-index faces that aren't polar, each in its smallest cell, at chemical potentials midway between those of the film's equilibria with its two neighbouring solids. In rev-vdW-DF2's tests of this slab with Cl, CO and an adatom, a finer k-mesh than the energies' moved an energy of adsorption by up to 0.03 eV (1.9%), a wider cell (where the site was the same) by 0.007 eV (0.5%), and more held layers by 0.07 eV (4.5%), where the percentages are of those energies' mean size.", "method": "Plane-wave PAW DFT in our DFT code. rev-vdW-DF2 made the structures and vibrations, from starts that learned potentials proposed, and r²SCAN+rVV10, optB88-vdW and RPBE are single points on those structures. optB88-vdW is close kin to rev-vdW-DF2, so their agreement shows little, and RPBE has no dispersion, so it binds large fragments too weakly. A star marks what is adsorbed. Each fragment is alone in its cell on a clean face, where a film that grows is crowded and rough. Energies are electronic, with no zero-point energy unless they say so. The slab is Al66Ti18, with its lowest 48 atoms held, in a cell of 1.40 nm² by 25 Å, with a dipole correction. Its k-mesh is 2×2 shifted for structures and 3×3 shifted for energies, which are extrapolated from a Gaussian smearing of 0.2 eV. Each energy had a search for lower electronic states. rev-vdW-DF2's also tested for a magnet, and the other methods have spin only where it found one. Wavenumbers are with the slab held still, so by the reduced mass the stretch of a bond to one of its atoms is too low, by up to about half where that atom is much the lighter. Reactants and products are each at their lowest found, and apart, from runs that aren't among those timed here. Atoms count as bonded within 1.22 times the sum of their covalent radii plus 0.1 Å, and hollows of different stacking aren't told apart.", "search": "The learned potential PET-MAD began 18 scans and 40 guesses with the bonds half made, and refined the lowest, which it also tried at 24 other places. Another learned potential climbed from 32 copies of the lowest tops. DFT tried 4 of the lowest paths, and a lower one may exist. Moves between sites and conformers are taken to be faster than the step. One calculator jumped between all these structures, which is the likely cause of any warning on its trajectory's energy.", "known_errors": ["Against 15 barriers of small molecules on Ru, Rh, Ir and NiAl, derived from measurements (three are those of functionals that match molecular beams, one of them RPBE), the mean absolute error was 0.41 eV (46% of the mean size) in rev-vdW-DF2, 0.50 (55%) in r²SCAN+rVV10, 0.35 (39%) in optB88-vdW and 0.16 (18%) in RPBE. On average rev-vdW-DF2 put the 7 from the gas 0.56 eV (77%) too low, the 5 splittings on the surface 0.29 eV (31%) too low and the 3 recombinations 0.28 eV (22%) too high. In rev-vdW-DF2, 29 differences between them of over 0.2 eV (0.87 on average) were 58% off, and 86% had the right sign. So rev-vdW-DF2 missed our pass mark (0.2 eV and 25%, with differences under 50% off and 85% right in sign). RPBE met it. Trends between faces are barely tested. No measured case had a halogen, a precursor or a large ligand, or was on Mo or a silicide.", "In all 26 whole reactions that were checked against tabulated enthalpies (of metal halides, carbonyls and RuO₄), all four methods put the way from the gaseous precursor to the film too far uphill, by a mean 1.6 to 1.9 eV a molecule (47% to 57% of the mean size). Their spread doesn't show this error, and how it's shared among the steps is unknown.", "A random 162 steps were searched again on PET-MAD alone, about three times as hard and from another seed. In rev-vdW-DF2 its top was over 0.1 eV lower (about 14% of a typical barrier) in 24, and that much higher in 11. Only 10 of the lower ones were converged saddles that lead to the products, and those were at most 0.5 eV lower.", "As a test of the program alone, VASP made r²SCAN+rVV10 single points on the same structures for 1099 steps of smaller fragments without spin. Its barriers differed from our DFT code's by a mean 0.004 eV (0.6% of their mean size), and by at most 0.03."], "outcome": "The top is a saddle that was converged on DFT's forces, with a negative curvature along its mode. DFT relaxations from its two sides gave the structures before and after it. Those could stop at 0.05 eV/Å, so either may be a shelf and no true minimum.", "top_above_the_reactants_eV": {"rev-vdW-DF2": 0.42, "r²SCAN+rVV10": 0.49, "optB88-vdW": 0.4, "RPBE": 0.28, "range": "0.21 eV, 53% of their mean size (0.09 eV without RPBE)"}, "reaction_energy_eV": {"rev-vdW-DF2": 0.27, "r²SCAN+rVV10": 0.28, "optB88-vdW": 0.25, "RPBE": 0.15, "range": "0.13 eV, 55% of their mean size (0.03 eV without RPBE)", "signs": "agree"}, "rates": {"about": "By transition-state theory, at kT/h over the highest in free energy of the top and the two sides, with no tunnelling, diffusion or count of equivalent paths. Where two fragments meet, a constant is per site, and is to be multiplied by both coverages. The adsorbate's atoms vibrate harmonically on a rigid slab, with imaginary modes and those under 50 cm⁻¹ raised to that, which understates the entropy of what is loosely bound.", "°C": [200, 300, 400], "forward": {"rev-vdW-DF2_zero_point_change_to_the_top_eV": 0.0, "rev-vdW-DF2_prefactor_over_the_top_at_300_°C_per_s": "7.0e+12", "log10_rate_constant_per_s": {"rev-vdW-DF2": [8.3, 9.1, 9.7], "r²SCAN+rVV10": [7.7, 8.6, 9.2], "optB88-vdW": [8.6, 9.4, 9.9], "RPBE": [9.9, 10.4, 10.8], "range": [2.2, 1.8, 1.6], "range_without_RPBE": [0.9, 0.8, 0.7]}}, "backward": {"rev-vdW-DF2_zero_point_change_to_the_top_eV": 0.0, "rev-vdW-DF2_prefactor_over_the_top_at_300_°C_per_s": "5.2e+12", "log10_rate_constant_per_s": {"rev-vdW-DF2": [11.1, 11.4, 11.6], "r²SCAN+rVV10": [10.6, 11.0, 11.2], "optB88-vdW": [11.2, 11.4, 11.6], "RPBE": [11.4, 11.6, 11.8], "range": [0.8, 0.6, 0.6], "range_without_RPBE": [0.6, 0.4, 0.4]}}}, "in_rev-vdW-DF2": {"apart": {"AlH3F*": "Al to 2 Al and 1 Ti; F to 1 Al; H to 1 Al; H to 1 Al and 1 Ti", "AlH3*": "Al to 2 Al and 1 Ti; H to 1 Al (×2)", "F*": "F to 2 Al"}, "along_the_path": {"before": {"eV_against_the_top_on_the_structures_mesh": -0.19, "parting_Al1–F2_Å": 1.95, "bonded": "Al to 4 Al and 1 Ti; F to 1 Al; H to 1 Al (×2)"}, "top": {"eV_against_the_top_on_the_structures_mesh": 0.0, "parting_Al1–F2_Å": 3.26, "bonded": "Al to 2 Al and 1 Ti; F to 1 Al; H to 1 Al (×2)"}, "after": {"eV_against_the_top_on_the_structures_mesh": -0.18, "parting_Al1–F2_Å": 3.69, "bonded": "Al to 2 Al and 1 Ti; F to 2 Al; H to 1 Al (×2)"}}, "at_the_top": {"bonds_to_the_slab_Å": {"Al1–Al(s)": [2.64, 2.65], "Al1–Ti(s)": [2.81], "F2–Al(s)": [1.74], "H4–Al(s)": [1.74], "H5–Al(s)": [1.72]}, "own_bonds_Å": {"Al1–H3": 1.59, "Al1–H4": 1.81, "Al1–H5": 1.81}, "bader_charge_e": -1.95, "bader_charges_e": {"Al1": 1.33, "F2": -0.92, "H3": -0.67, "H4": -0.85, "H5": -0.86}, "work_function_eV": {"clean": 4.3, "with_it": 4.75}, "d_band_centre_of_the_bonded_atoms_when_clean_eV": 1.23, "largest_move_of_a_slab_atom_Å": 0.13, "wavenumbers_cm-1": "81i 93 159 176 254 370 443 497 513 634 1090 1106 1316 1386 1853", "structure_Å": "Al1 0.00 0.00 1.47; F2 2.18 -2.41 1.67; H3 -0.14 -0.73 2.87; H4 1.27 1.25 1.75; H5 -1.17 1.36 1.73; Ti(s) 0.05 -0.43 -1.30; Al(s) 1.48 1.71 0.09; Al(s) -1.37 1.77 0.07; Al(s) 1.41 -2.54 0.12"}}, "run_times": ["a search for a fragment's poses with the learned potential PET-MAD (89 atoms): 235 s on 16 vCPUs (Intel Xeon).", "a search for a step's saddles with the learned potential PET-MAD (89 atoms): 778 s on 16 vCPUs (Intel Xeon).", "rev-vdW-DF2 search for a saddle and its ends in our DFT code, with the learned potential PET-MAD choosing the steps, 2 runs (89 atoms): 191 to 527 s each on 16 vCPUs (AMD EPYC).", "rev-vdW-DF2 relaxation of a slab in our DFT code (84 atoms): 22 s on 16 vCPUs (AMD EPYC).", "rev-vdW-DF2 single point on a slab in our DFT code, with a search for lower electronic states, 3 runs (84 to 89 atoms): 16 to 228 s each on 16 vCPUs (AMD EPYC).", "r²SCAN+rVV10 single point on a slab in our DFT code, with a search for lower electronic states, 2 runs (84 to 89 atoms): 87 to 135 s each on 16 vCPUs (AMD EPYC).", "optB88-vdW single point on a slab in our DFT code, with a search for lower electronic states, 2 runs (84 to 89 atoms): 23 to 39 s each on 16 vCPUs (AMD EPYC).", "RPBE single point on a slab in our DFT code, with a search for lower electronic states, 2 runs (84 to 89 atoms): 21 to 45 s each on 16 vCPUs (AMD EPYC, Intel Xeon).", "searches for saddles and their ends with a learned potential, and not DFT (89 atoms): 20 s on one shared H100.", "rev-vdW-DF2 force constants of an adsorbate by finite differences in our DFT code (89 atoms): 837 s on 16 vCPUs (Intel Xeon)."]}